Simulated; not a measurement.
{"formula": "MoOF", "space_group": "C2/m", "property": "altermagnetism and spin splitting", "method": {"name": "r²SCAN+U+rVV10 (U = 2.7 eV on Mo)", "program": "our DFT code", "known_error": "Its classing of a given order agreed with a second analysis for all 137 antiferromagnets in our tests, so it is as sure as the calculated order and structure."}, "notes": ["These values belong to the calculated collinear order, which may well not be the real one, and another order would have others.", "The remaining notes are on the crystal's structure and ground state.", "In r²SCAN+U, our DFT code puts Mo₂O₃, of which our lists have no measured sample, 0.2 eV per Mo below a mixture of Mo and MoO₂, with the metal at its fitted energy. VASP, whose U acts on other orbitals, puts it 0.1 eV above. So the energy of a reaction in which trivalent Mo changes its valence is unsure by a few tenths of an eV per Mo, which can bear on the energy above the hull.", "r²SCAN+U+rVV10 can choose the wrong magnetic order, or give one to a crystal that really has none."], "caution": "The crystal's structure or ground state is in some doubt; see the notes after the results.", "structure": {"cell": {"a": 9.784, "b": 3.331, "c": 5.854, "beta": 127.28}, "sites": [["Mo", "4i", 0.24, 0, 0.2589], ["O", "4i", 0.365, 0, 0.6938], ["F", "4i", 0.1368, 0, 0.7994]], "relaxed_in": "r²SCAN+U+rVV10 (U = 2.7 eV on Mo)", "starting_structure": "a calculated one from the Alexandria database"}, "values": {"is_altermagnet": false, "largest_spin_moment_within_a_sphere_μB": 1.7}, "ground_state": {"method": "r²SCAN+U+rVV10", "program": "our DFT code", "energy_above_hull_meV_per_atom": 194, "magnetic_order": "antiferromagnetic"}, "notes_on_the_results": {"notes": ["In the calculated order, spins are parallel out to 3.57 Å, and opposed in all of the Mo–Mo pairs at 3.74 Å and in all at 4.06 Å. The real crystal's pattern can be another.", "It isn't an altermagnet, since a translation takes one spin's atoms to the other's, which makes the two spins' bands the same at every k-point. None of the orders that were searched is one.", "The remaining notes are on the crystal's structure and ground state.", "Another structure of this formula, one built by analogy with a form of CrOF, in space group P2_1/c, lies 122 meV per atom below the crystal.", "A U works against bonds between atoms of Mo or W, and favours moments in their place. In this crystal, atoms of Mo or W have moments, and their polyhedra share edges or faces. Not all such neighbours really bond. But if these do, their moments, their couplings and the gap may be false, and a form with shorter bonds may be more stable. An oxide may also seem much more stable than it is: of 36 with such moments, the U lowered the energy above the hull in 28, and by over 100 meV per atom in 11.", "The gap in r²SCAN+U+rVV10 may be too narrow, but a U on Mo or W can also open a gap in a crystal that is really a metal."]}}